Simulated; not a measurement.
{"formula": "Pd3CuAu", "space_group": "C2/c", "property": "orbital make-up of the electronic states", "method": {"name": "r²SCAN, with Löwdin's projections of the states", "program": "our DFT code", "known_error": "In our tests on 61 crystals, our DFT code and VASP agreed within 0.05 eV on a centre and 1 point on a share nine times in ten, but another choice of orbitals often changes a share by 10 to 60% of itself, and typically moves a centre by 0.1 eV, or by 0.3 for an early metal's d and 0.7 for a metal's p."}, "notes": ["Our DFT code projects the states on free atoms' orbitals, made orthogonal by Löwdin's method, and our own script averages over energy, so counts and shares are approximate.", "A shell's centre is the mean energy of the middle 80% of its filled states, over all its element's atoms, and its marks are the means around their 10% and 90% points. Its count includes its share of the bonds, so a formally empty shell has one too.", "Energies are from the Fermi level, and states are counted down to −12 eV. A shell may have gaps between its marks, so its centre is a mean and needn't be a level. Weight in a distant band can pull a mark far out, and the centre too.", "Densities of states are of both spins, and are converged to about 5%, except beside narrow peaks and in dips. Those at the Fermi level are averaged over about 0.1 eV, so beside a steep edge they take in its tail.", "The rest of the states lies in shells that aren't named, such as most elements' outer s, or in no orbital, as between the atoms. Most metals' empty p shells aren't projected on, so their neighbours' counts and shares take in part of that weight.", "These states are calculated without spin–orbit coupling, which would split Au 5d."], "structure": {"cell": {"a": 4.798, "b": 13.747, "c": 4.804, "beta": 110.57}, "sites": [["Pd", "4e", 0, 0.0495, 0.25], ["Pd", "4e", 0, 0.2495, 0.25], ["Pd", "4e", 0, 0.4481, 0.25], ["Cu", "4e", 0, 0.8519, 0.25], ["Au", "4e", 0, 0.652, 0.25]], "relaxed_in": "r²SCAN", "starting_structure": "a calculated one from the Alexandria database"}, "values": {"filled_shells": {"Pd 4d": {"electrons_per_atom": 9.4, "centre_eV": -2.29, "lower_mark_eV": -4.7, "upper_mark_eV": -0.4}, "Cu 3d": {"electrons_per_atom": 9.8, "centre_eV": -1.87, "lower_mark_eV": -3.4, "upper_mark_eV": -0.8}, "Au 5d": {"electrons_per_atom": 9.7, "centre_eV": -4.16, "lower_mark_eV": -5.4, "upper_mark_eV": -1.3}}, "states_at_the_fermi_level_per_eV_per_atom": 0.74, "mean_states_per_eV_per_atom_in_ranges_from_the_fermi_level": {"−1.5 to 0 eV": 1.94, "−0.3 to 0 eV": 1.68, "0 to 0.3 eV": 0.47, "0 to 1.5 eV": 0.31}, "shares_at_the_fermi_level_percent": {"Pd 4d": 76, "Au 5d": 7, "Cu 3d": 6, "the rest": 11}, "states_at_the_fermi_level_per_eV_per_atom_of_its_element": {"Pd 4d": 0.93, "Cu 3d": 0.22, "Au 5d": 0.26}}, "ground_state": {"method": "r²SCAN", "program": "our DFT code", "energy_above_hull_meV_per_atom": 13, "magnetic_order": "none"}, "notes_on_the_results": {"notes": ["Within 1.5 eV of the Fermi level the density of states, per eV and atom and averaged over about 0.1 eV, is highest (2.21) at the lower end of that range. Within 1.5 eV of the Fermi level it is lowest (0.25) at the upper end of that range."]}, "run_times": {"this_property": ["Our DFT code, r²SCAN single point with density of states (10 atoms, 8×8×8 k-mesh, 15×15×15 k-mesh for the density of states): 50 s on 16 vCPUs (AMD EPYC)."]}}